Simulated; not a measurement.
{"formula": "CaSnGeO5", "space_group": "C2/c", "property": "elastic stiffness", "method": {"name": "r²SCAN, from the stresses under strains of about 1% with the atoms relaxed, at 0 K", "program": "dft", "known_error": "In our tests of r²SCAN on semiconductors and insulators without moments, the bulk modulus was typically 6% from the measured one (167 crystals), and the shear modulus 4%, mostly too high (57)."}, "notes": ["The constants are the independent ones, in Voigt's notation, with x along a and y in the plane of a and b.", "The values leave out spin–orbit coupling.", "The remaining notes are on the crystal's structure and ground state.", "The gap in r²SCAN is typically 20 to 30% too narrow, by our tests."], "values": {"bulk_modulus_GPa": null, "shear_modulus_GPa": null, "young_modulus_GPa": null, "poisson_ratio": null, "elastically_stable": false, "elastic_constants_GPa": {"C11": 166, "C12": 73.7, "C13": 59.4, "C22": 276, "C23": 84.0, "C33": 200, "C44": 24.2, "C55": 78.3, "C66": 16.4, "C15": 38.2, "C25": 6.4, "C35": -12.2, "C46": 44.9}, "density_g_per_cm3": 5.03}, "structure": {"cell": {"a": 6.788, "b": 9.097, "c": 7.264, "beta": 113.49}, "sites": [["Ca", "4e", 0, 0.3324, 0.25], ["Sn", "4a", 0, 0, 0], ["Ge", "4e", 0, 0.6807, 0.25], ["O", "4e", 0, 0.085, 0.25], ["O", "8f", 0.1132, 0.2098, 0.6179], ["O", "8f", 0.1796, 0.4417, 0.9232]], "relaxed_in": "r²SCAN", "starting_structure": "a calculated one from the Alexandria database"}, "ground_state": {"method": "r²SCAN", "program": "dft", "energy_above_hull_meV_per_atom": 0, "magnetic_order": "none"}, "notes_on_the_results": {"notes": ["The crystal is mechanically unstable, and has no moduli: a strain in the proportions ε₄ = −0.9, ε₆ = 1 lowers its energy."]}, "run_times": {"this_property": ["r²SCAN relaxation in a fixed cell for the elastic constants, 9 runs (16 atoms, 100 k-points): from 9 s (1 step) to 27 s (6 steps) on 16 vCPUs (AMD EPYC), summing to 2.9 min."]}}